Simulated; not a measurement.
{"material": "amorphous Al₆₇Si₃₃ oxide", "nominal_atomic_percent": {"Al": 25.14, "O": 62.48, "Si": 12.38}, "how_its_cells_were_made": "The learned potential PET-MAD-S 1.6 cooled 6 melts of about 100 atoms (starting temperature 3600 to 4100 K) at 80 to 91 K/ps, with its pressure corrected to DFT's, to 45% of their starting temperature, and then to 300 K in a few ps. VASP, in r²SCAN+rVV10 without spin, then relaxed each glass's atoms and volume at 0 K. Springs kept the hot anions from pairing. So fast a quench leaves more disorder than a real glass has, and the composition may really crystallise or unmix.", "cell": "Number 5 of 6. One cell's values scatter about the glass's.", "atoms_in_the_cell": {"Al": 24, "O": 60, "Si": 12}, "structure": {"method": "A learned potential's quench, last relaxed in r²SCAN+rVV10 by our DFT code.", "cubic_cell_side_angstrom": 10.424, "positions_angstrom": {"Al": [[8.3, 1.16, 10.12], [7.31, 0.02, 3.52], [2.23, 4.53, 1.95], [1.43, 7.75, 1.29], [6.46, 4.72, 6.92], [9.72, 10.04, 6.15], [2.19, 3.64, 4.94], [5.89, 2.71, 0.58], [0.07, 10.1, 3.01], [9.38, 4.61, 6.34], [8.85, 7.19, 6.94], [4.59, 1.18, 8.3], [10.02, 5.05, 3.43], [3.31, 1.4, 2.16], [5.61, 0.02, 0.76], [1.61, 6.27, 6.86], [6.06, 8.2, 3.32], [7.6, 3.14, 4.45], [8.18, 8.51, 9.21], [3.14, 9.12, 7.2], [6.31, 9.31, 6.51], [4.1, 6.49, 2.53], [0.88, 7.8, 9.02], [2.7, 10.15, 10.19]], "O": [[9.51, 4.42, 1.93], [7.46, 7.29, 10.25], [7.8, 1.89, 8.6], [2.56, 0.81, 3.57], [1.8, 8.06, 7.51], [4.65, 7.33, 4.04], [3.46, 10.23, 8.56], [6.98, 1.2, 0.87], [5.46, 7.27, 1.72], [4.9, 6.55, 9.73], [9.66, 7.92, 8.36], [0.44, 10.32, 4.78], [4.69, 8.32, 6.59], [5.32, 5.73, 6.07], [2.07, 2.62, 1.66], [6.46, 9.42, 4.77], [10.0, 6.79, 3.51], [1.61, 2.65, 8.31], [3.78, 3.09, 4.56], [4.01, 2.54, 7.4], [1.42, 4.58, 0.43], [8.22, 0.49, 6.28], [7.36, 3.68, 0.55], [8.0, 5.59, 6.86], [9.02, 4.2, 4.64], [1.36, 0.8, 0.0], [1.12, 8.98, 2.37], [4.85, 2.31, 2.28], [0.26, 0.5, 7.34], [3.39, 4.77, 8.7], [5.06, 1.5, 9.92], [2.89, 10.24, 5.95], [6.25, 4.02, 3.82], [9.44, 4.78, 9.73], [5.94, 0.57, 7.23], [2.49, 6.49, 1.91], [7.74, 1.61, 3.79], [9.69, 2.39, 0.24], [8.86, 9.38, 3.28], [1.14, 6.0, 8.62], [6.0, 4.42, 8.51], [3.93, 4.75, 2.72], [1.47, 2.09, 5.66], [7.06, 3.0, 6.26], [8.72, 9.96, 9.9], [7.4, 8.35, 7.52], [2.03, 8.53, 10.19], [4.77, 4.09, 0.37], [5.61, 9.06, 10.11], [10.39, 1.22, 2.31], [6.18, 9.71, 2.36], [9.22, 8.36, 5.58], [3.78, 0.05, 1.14], [1.31, 4.44, 3.61], [10.35, 6.07, 6.33], [7.45, 7.22, 3.76], [0.22, 6.96, 0.26], [2.83, 6.67, 5.66], [9.84, 3.09, 6.98], [2.15, 4.42, 6.53]], "Si": [[7.34, 1.56, 7.13], [1.94, 0.6, 4.99], [0.45, 5.48, 9.99], [8.9, 7.85, 3.98], [4.83, 4.95, 9.47], [0.6, 2.06, 7.2], [5.9, 7.53, 0.12], [4.8, 3.53, 3.41], [2.86, 3.57, 7.79], [0.69, 1.81, 1.02], [4.39, 6.94, 5.65], [8.9, 3.9, 0.56]]}}, "density": {"method": "The volume that VASP's r²SCAN+rVV10 gave after the learned potential's quench.", "known_error": "It was 4% from the measured density (root mean square) in 45 oxide glasses and dense films.", "g_per_cm3": 2.85}, "thermal_conductivity": {"method": "Calculated by the harmonic theory of Allen and Feldman, in r²SCAN+rVV10 without spin, by our plane-wave PAW DFT code. That relaxed the cell's atoms again at its volume, to 0.003 eV/Å, and found its force constants by perturbation theory, at 500 eV and Γ. They were interpolated to 4×4×4 wavevectors, with the long-ranged forces of the Born charges. A mode's diffusivity sums its couplings to the others by the heat flux, and we gave that sum's delta function a Gaussian's standard deviation of 1.6 meV, which is four spacings of the lower half of the modes. The modes have Bose–Einstein statistics, and the structure is frozen at every temperature. Anharmonicity, the long free paths of sound waves, any electrons' heat and a film's interfaces are left out.", "known_error": "It usually reads low, and it failed its check on films. For about 55 bulk oxide glasses at room temperature, it gave a median 0.8 of the measured value, and 0.65 to 1.1 for eight in ten. About a quarter of those were measured as diffusivities, which we multiplied by our own heat capacities. For 19 oxide and nitride films the median was 0.8 too, but that range was 0.5 to 1.6, and it predicted the changes between one laboratory's films no better than assuming none. In–Zn and In–Ga–Zn oxides read 0.45 to 0.75, and no oxide of Hf or Zr could be checked. Other temperatures are nearly unchecked, and the cold values can be much lower still, as Si₃N₄'s was at 100 K.", "at_300_k_w_per_m_k": 1.2, "along_x_y_and_z_at_300_k_w_per_m_k": [1.2, 1.29, 1.09], "by_temperature_w_per_m_k": {"100 K": 0.51, "150 K": 0.765, "200 K": 0.953, "250 K": 1.09, "300 K": 1.2, "400 K": 1.33, "500 K": 1.41, "600 K": 1.46}}, "dielectric_response": {"method": "Perturbation theory in r²SCAN+rVV10 by our DFT code, on a shifted 2×2×2 mesh, with the ions' part from the harmonic modes at Γ. One soft mode can dominate that part in a cell.", "known_error": "These weren't themselves checked against measurements. In 356 oxide cells both constants were a median 2% above those of a method in VASP, whose static constant erred by about 25% against measured oxides. That one was 1.6 to 1.8 times too high for five of nine films with much La or Zr, and only 0.4 to 0.6 of the four highest measured constants, those of Nb₂O₅, SrTa₂O₆, LaLuO₃ and a bismuth borate.", "electronic_dielectric_constant": 2.6, "static_dielectric_constant": 6.48, "mean_born_charges_e": {"Al": 2.76, "O": -1.73, "Si": 3.14}}, "run_times": ["r²SCAN+rVV10 relaxation, perturbation theory with a field and Allen–Feldman sums in our DFT code (96 atoms): 345 s on 16 vCPUs (AMD EPYC)."]}